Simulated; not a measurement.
{"formula": "SiC", "crystal": "4H-SiC", "space_group": "P6_3mc", "property": "how much a point defect lowers the lattice thermal conductivity", "of": {"defect": "Ni between the atoms", "charge": 0, "unpaired_electrons": 0, "masses_amu": {"Ni": 58.7}, "1e20_per_cm3_as_percent_of_the_atoms": 0.1}, "series": ["Defects between the atoms in 4H-SiC, at a charge of 0, as scatterers of heat", "Ni between the atoms in 4H-SiC, at each charge, as a scatterer of heat", "Ni between the atoms in different crystals, at a charge of 0, as a scatterer of heat"], "method": {"programs": "VASP 6.6.1 for the forces, phono3py 4.13 for three-phonon scattering and the Boltzmann equation, FourPhonon 1.3 for four-phonon scattering, and our own scripts for the sum over the three lowest branches, isotope scattering (by Tamura's formula), relaxations, force constants and T-matrix", "steps": ["The defect's spin and starting structure were taken from a separate search of ours in VASP, among several structures. By that search's energies in r²SCAN, set against HSE06's band edges, this is its stable charge for Fermi levels from 0.69 to 3.14 eV above the valence-band top, in a gap of 3.14 eV.", "It was relaxed in r²SCAN in supercells of 72 and 256 sites, and from r²SCAN's structure in HSE06 and in PBEsol in 72, each at that method's own lattice constants. Since one k-point can distort a defect in the small supercell, r²SCAN relaxed it there with 3 symmetric ones, and the force that one alone then leaves was taken out of the other two methods' relaxations. Its distances and stretching constants are given for the large supercell in r²SCAN, and for the small one in the other two.", "In each of those, force constants were calculated for the guest and its first neighbours, and for any far-moved or spin-bearing atoms and their neighbours, by moves of ±0.02 Å, with symmetry used for equivalent atoms. HSE06 and PBEsol take the change from the small supercell to the large one from r²SCAN. Further out, to about 8 Å, the change in the force constants comes from the defect's strain and the pure crystal's third-order constants.", "Each phonon's rate of scattering is the T-matrix's, which holds to all orders for one defect in an endless crystal (after Mingo and others, 2010). It's averaged over the defect's orientations, multiplied by the concentration, and added to the phonon's other rates. A rate that is given for a frequency is a weighted mean over the phonons within about 12% of it, each scaled to it as the fourth power (or within about 20% and as the square, for the pure crystal's). So near a sharp resonance it can be far from the rate at that very frequency. Mass and bonds interfere, so their separate parts don't add up to the whole. A resonance here is a frequency at which one scattering channel's phase shift rises through an odd multiple of π/2, where that channel scatters as strongly as it can. It may be sharp or very broad, and is counted only if the shift goes on by at least 0.1π before it falls back. The shifts are found with the crystal's spectrum smoothed over about 0.2% of its highest frequency, so a resonance that needs a sharper feature of that spectrum, such as a flat band's edge, isn't counted. In 200 tests on coarser grids of frequencies and wavevectors, 96% gave the same result within 3%. In the others the lowest resonance moved by up to 60%, or was found on only one grid.", "The pure crystal was relaxed in each method, at 0 K and with no thermal expansion. HSE06's was relaxed in r²SCAN with the hybrid's change in the forces and stress added, as found in a supercell of 72 atoms.", "Its harmonic force constants come from moving each atom by ±0.02 Å, in r²SCAN in a supercell of 256 atoms. HSE06's and PBEsol's are those, plus the method's own difference from r²SCAN in 72 atoms. Each supercell has one k-point, away from Γ, and a cutoff of 420 eV. The dipoles' long-range part has VASP's Born charges in PBEsol, and the electronic permittivity in r²SCAN from our DFT code. It's multiplied by 1.02 in HSE06 and 0.92 in PBEsol, as fitted to their distant force constants.", "Its third- and fourth-order constants were fitted to the forces in small, randomly shaken supercells, in r²SCAN and in PBEsol. HSE06 has no fit of its own. It takes r²SCAN's, with the third order multiplied by 1.03, the ratio of the two methods' cubic forces in one shaken supercell.", "The conductivity is the lattice's alone, with three-phonon, four-phonon and natural isotope scattering, and is a mean over directions unless one is named. Relaxation times were summed over a mesh of 3,703 wavevectors, except in the three lowest branches, which our own script summed over 6,000 distinct ones that crowd towards Γ. There the three- and four-phonon rates are interpolated, with the three-phonon ones near Γ calculated on meshes two and four times as fine. For longer waves than were calculated, both are taken to fall as the square of the frequency. What the full solution of the Boltzmann equation adds to the relaxation times' result was taken from a mesh of 1,125 wavevectors, and the tunnelling between branches was added."], "known_error": "This method missed our pass mark against measurements at 300 K. For 11 impurities that give few free carriers, r²SCAN's added thermal resistivity is typically off by a factor of 1.6, either way, where the mark was 1.5. The worst three are off by 2.5 to 3, and the conductivity itself typically by 22%. Of 21 pairs of their samples that differ clearly, 15 are in the right order. A twelfth impurity gave no result. No interstitial is in that check. The change in the force constants is cut off beyond the nearest atoms, in every method alike. Against r²SCAN's own forces for a frozen sound wave, on ten dopants, that put the bonds' part of the scattering off by about 10% in the middle of the acoustic band, and by a typical factor of 1.5 (2.7 at worst) at the lowest frequencies tested, either way. Against published calculations of 12 defects, r²SCAN's added resistivity is within 40% for nine. For three shallow dopants it's about two to four times smaller than theirs, which we haven't explained."}, "results": {"r²SCAN": {"mean_conductivity_at_300_K_W_per_m_K": {"pure": 412, "1e17 per cm³": 409, "1e18 per cm³": 390, "1e19 per cm³": 319, "1e20 per cm³": 184, "1e21 per cm³": 65.5}, "defects_per_cm3_that_lower_it_by": {"a tenth": 2.3e+18, "half": 7.1e+19}, "with_1e20_defects_per_cm3": {"fall_at_300_K_percent": 55, "added_thermal_resistivity_at_300_K_m_K_per_kW": 3.0, "conductivity_at_300_K_with_part_of_the_scattering_W_per_m_K": {"the change of the bonds alone, as if the guest had no mass": 293}, "other_conductivities_W_per_m_K": {"across c, at 300 K": {"pure": 438, "with_defects": 191}, "along c, at 300 K": {"pure": 360, "with_defects": 171}, "at 200 K": {"pure": 898, "with_defects": 292}, "at 400 K": {"pure": 260, "with_defects": 137}, "at 600 K": {"pure": 150, "with_defects": 93.2}, "with boundaries that limit free paths to 20 nm, at 300 K": {"pure": 32.1, "with_defects": 26.5}, "with boundaries that limit free paths to 100 nm, at 300 K": {"pure": 93.8, "with_defects": 59.1}, "with boundaries that limit free paths to 1000 nm, at 300 K": {"pure": 233, "with_defects": 101}}, "below_which_half_of_the_heat_is_carried_by_relaxation_times_at_300_K": {"frequency_THz": {"pure": 5.1}, "free_path_nm": {"pure": 700}}, "mean_scattering_rates_of_phonons_at_300_K_per_ns": {"2 THz": {"by_the_defects": 0.55, "by_their_bonds_alone": 0.077, "in_the_pure_crystal": 1.9}, "3 THz": {"by_the_defects": 5.0, "by_their_bonds_alone": 0.42, "in_the_pure_crystal": 6.6}, "4 THz": {"by_the_defects": 59, "by_their_bonds_alone": 1.5, "in_the_pure_crystal": 6.6}, "6 THz": {"by_the_defects": 120, "by_their_bonds_alone": 9.8, "in_the_pure_crystal": 22}, "8 THz": {"by_the_defects": 50, "by_their_bonds_alone": 44, "in_the_pure_crystal": 30}, "12 THz": {"by_the_defects": 51, "by_their_bonds_alone": 56, "in_the_pure_crystal": 100}}}, "lowest_resonance": {"frequency_THz": 4.9}, "the_guest's_neighbours": [{"to": "3 C", "distance_Å": 1.98, "stretching_constant_eV_per_Å2": 9.8}, {"to": "1 C", "distance_Å": 2.0, "stretching_constant_eV_per_Å2": 9.1}, {"to": "3 Si", "distance_Å": 2.25, "stretching_constant_eV_per_Å2": 4.9}, {"to": "3 Si", "distance_Å": 2.26, "stretching_constant_eV_per_Å2": 4.4}], "principal_stiffnesses_against_moving_that_atom_alone_eV_per_Å2": {"Ni": [13.5, 13.8, 13.8]}}, "HSE06": {"mean_conductivity_at_300_K_W_per_m_K": {"pure": 454, "1e17 per cm³": 450, "1e18 per cm³": 425, "1e19 per cm³": 342, "1e20 per cm³": 194, "1e21 per cm³": 68.9}, "defects_per_cm3_that_lower_it_by": {"a tenth": 1.9e+18, "half": 6.3e+19}, "with_1e20_defects_per_cm3": {"fall_at_300_K_percent": 57, "added_thermal_resistivity_at_300_K_m_K_per_kW": 2.9, "conductivity_at_300_K_with_part_of_the_scattering_W_per_m_K": {"the change of the bonds alone, as if the guest had no mass": 325}, "other_conductivities_W_per_m_K": {"across c, at 300 K": {"pure": 482, "with_defects": 201}, "along c, at 300 K": {"pure": 396, "with_defects": 180}, "at 200 K": {"pure": 973, "with_defects": 304}, "at 400 K": {"pure": 287, "with_defects": 145}, "at 600 K": {"pure": 165, "with_defects": 99.4}, "with boundaries that limit free paths to 20 nm, at 300 K": {"pure": 33.0, "with_defects": 27.4}, "with boundaries that limit free paths to 100 nm, at 300 K": {"pure": 98.2, "with_defects": 61.5}, "with boundaries that limit free paths to 1000 nm, at 300 K": {"pure": 251, "with_defects": 106}}, "below_which_half_of_the_heat_is_carried_by_relaxation_times_at_300_K": {"frequency_THz": {"pure": 5.1}, "free_path_nm": {"pure": 820}}, "mean_scattering_rates_of_phonons_at_300_K_per_ns": {"2 THz": {"by_the_defects": 0.54, "by_their_bonds_alone": 0.068, "in_the_pure_crystal": 1.8}, "3 THz": {"by_the_defects": 4.8, "by_their_bonds_alone": 0.37, "in_the_pure_crystal": 6.0}, "4 THz": {"by_the_defects": 54, "by_their_bonds_alone": 1.3, "in_the_pure_crystal": 5.9}, "6 THz": {"by_the_defects": 130, "by_their_bonds_alone": 8.6, "in_the_pure_crystal": 20}, "8 THz": {"by_the_defects": 52, "by_their_bonds_alone": 41, "in_the_pure_crystal": 30}, "12 THz": {"by_the_defects": 49, "by_their_bonds_alone": 52, "in_the_pure_crystal": 91}}}, "lowest_resonance": {"frequency_THz": 4.9}, "the_guest's_neighbours": [{"to": "3 C", "distance_Å": 1.97, "stretching_constant_eV_per_Å2": 10.1}, {"to": "1 C", "distance_Å": 1.98, "stretching_constant_eV_per_Å2": 9.5}, {"to": "6 Si", "distance_Å": 2.25, "stretching_constant_eV_per_Å2": 4.7}], "principal_stiffnesses_against_moving_that_atom_alone_eV_per_Å2": {"Ni": [13.5, 13.7, 13.7]}}, "PBEsol": {"mean_conductivity_at_300_K_W_per_m_K": {"pure": 415, "1e17 per cm³": 411, "1e18 per cm³": 389, "1e19 per cm³": 310, "1e20 per cm³": 176, "1e21 per cm³": 64.2}, "defects_per_cm3_that_lower_it_by": {"a tenth": 1.9e+18, "half": 6e+19}, "with_1e20_defects_per_cm3": {"fall_at_300_K_percent": 58, "added_thermal_resistivity_at_300_K_m_K_per_kW": 3.3, "conductivity_at_300_K_with_part_of_the_scattering_W_per_m_K": {"the change of the bonds alone, as if the guest had no mass": 304}, "other_conductivities_W_per_m_K": {"across c, at 300 K": {"pure": 440, "with_defects": 181}, "along c, at 300 K": {"pure": 363, "with_defects": 165}, "at 200 K": {"pure": 888, "with_defects": 279}, "at 400 K": {"pure": 262, "with_defects": 131}, "at 600 K": {"pure": 151, "with_defects": 89.0}, "with boundaries that limit free paths to 20 nm, at 300 K": {"pure": 31.6, "with_defects": 25.8}, "with boundaries that limit free paths to 100 nm, at 300 K": {"pure": 92.0, "with_defects": 56.3}, "with boundaries that limit free paths to 1000 nm, at 300 K": {"pure": 230, "with_defects": 95.8}}, "below_which_half_of_the_heat_is_carried_by_relaxation_times_at_300_K": {"frequency_THz": {"pure": 4.9}, "free_path_nm": {"pure": 850}}, "mean_scattering_rates_of_phonons_at_300_K_per_ns": {"2 THz": {"by_the_defects": 0.6, "by_their_bonds_alone": 0.077, "in_the_pure_crystal": 2.2}, "3 THz": {"by_the_defects": 5.3, "by_their_bonds_alone": 0.42, "in_the_pure_crystal": 6.0}, "4 THz": {"by_the_defects": 55, "by_their_bonds_alone": 1.4, "in_the_pure_crystal": 5.8}, "6 THz": {"by_the_defects": 130, "by_their_bonds_alone": 9.4, "in_the_pure_crystal": 23}, "8 THz": {"by_the_defects": 65, "by_their_bonds_alone": 46, "in_the_pure_crystal": 35}, "12 THz": {"by_the_defects": 42, "by_their_bonds_alone": 49, "in_the_pure_crystal": 100}}}, "lowest_resonance": {"frequency_THz": 4.9}, "the_guest's_neighbours": [{"to": "3 C", "distance_Å": 1.97, "stretching_constant_eV_per_Å2": 9.5}, {"to": "1 C", "distance_Å": 1.99, "stretching_constant_eV_per_Å2": 8.9}, {"to": "6 Si", "distance_Å": 2.26, "stretching_constant_eV_per_Å2": 4.8}], "principal_stiffnesses_against_moving_that_atom_alone_eV_per_Å2": {"Ni": [13.5, 13.6, 13.6]}}}, "agreement": "At 300 K, 1e20 of these defects per cm³ lower the mean conductivity by 55% in r²SCAN, 57% in HSE06 and 58% in PBEsol. So the methods agree closely on the added resistivity, whose largest value is 1.11 times the smallest. The lowest resonance is at 4.9 THz in r²SCAN, 4.9 THz in HSE06 and 4.9 THz in PBEsol.", "structure": {"host": {"cell_in_Å": {"r²SCAN": {"a": 3.076, "c": 10.071}, "HSE06": {"a": 3.069, "c": 10.048}, "PBEsol": {"a": 3.079, "c": 10.08}}, "sites_in_r²SCAN": [["Si", "2a", 0.0, 0.0, 0.0], ["Si", "2b", 0.3333, 0.6667, 0.25], ["C", "2a", 0.0, 0.0, 0.1874], ["C", "2b", 0.3333, 0.6667, 0.4381]], "starting_structure": "a calculated one from the Alexandria database"}, "the_guest's_place_in_r²SCAN_as_fractions_of_the_cell": [0.669, 0.335, 0.127], "nearby_atoms_in_r²SCAN_in_Å_from_the_guest_with_x_along_a_and_y_in_the_plane_of_a_and_b": [["Ni", 0.0, 0.0, 0.0], ["C", -0.01, 1.87, 0.64], ["C", -1.62, -0.94, 0.65], ["C", 1.61, -0.95, 0.64], ["C", -0.01, -0.01, -2.0], ["Si", 1.59, 0.92, 1.29], ["Si", -1.6, 0.92, 1.29], ["Si", 0.0, -1.85, 1.29], ["Si", 1.59, -0.93, -1.32], ["Si", -0.01, 1.83, -1.32], ["Si", -1.6, -0.92, -1.32]]}, "notes": {"on all the methods": ["These values are for this defect alone, spread at random, with no clusters or precipitates. The higher concentrations may be far more than the crystal can dissolve.", "Spin–orbit coupling is left out.", "In r²SCAN, the added resistivity at 1e20 per cm³ changes by 3% without the finest mesh of wavevectors, by relaxation times.", "In the small supercell, one k-point leaves a force of up to 0.13 eV/Å in r²SCAN on the structure that was relaxed with several. So the defect feels its periodic images strongly there, and the other methods' differences from r²SCAN are less sure.", "The pure crystal's own force constants and scattering rates were calculated once beforehand, in 392 core-hours, which the runs below leave out."]}, "run_times": ["r²SCAN relaxation in VASP, 2 runs (73 to 257 atoms): 704 to 6,997 s each on 32 vCPUs (AMD EPYC, Intel Xeon).", "r²SCAN relaxation in VASP (73 atoms): 281 s on 16 vCPUs (Intel Xeon).", "r²SCAN force constants in VASP (73 atoms): 1,056 s on 16 vCPUs (AMD EPYC).", "the change in the force constants, and the supercell's stability, 4 runs: 2 s each on 4 vCPUs (AMD EPYC, Intel Xeon).", "r²SCAN force constants in VASP, 5 runs (257 atoms): 5,687 to 13,021 s each on 32 vCPUs (AMD EPYC).", "the T-matrix, and the Boltzmann equation in phono3py, 3 runs: 294 to 310 s each on 16 vCPUs (AMD EPYC).", "the scattering's phase shifts, for any resonances, 3 runs: 66 to 74 s each on 16 vCPUs (Intel Xeon).", "HSE06 relaxation in VASP (73 atoms): 588 s on 16 vCPUs (AMD EPYC).", "HSE06 force constants in VASP (73 atoms): 7,492 s on 16 vCPUs (AMD EPYC).", "PBEsol relaxation in VASP (73 atoms): 105 s on 16 vCPUs (AMD EPYC).", "PBEsol force constants in VASP (73 atoms): 635 s on 16 vCPUs (AMD EPYC)."]}